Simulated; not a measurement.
{"formula": "BiSb3Te3", "space_group": "R-3m", "property": "relaxed structure and formation energy", "method": {"name": "r²SCAN+rVV10", "program": "dft", "known_error": "On layered crystals in our tests, it missed measured formation enthalpies by 0.08 eV per atom and volumes by 1.9% on average. Its competing phases and elements may have used any of our builds. Put on one zero, their energies agreed within 0.13 meV per atom in nine of ten, but about one magnetic run in fifty ended in another state."}, "notes": ["A learned potential took the relaxation's first steps, and DFT finished it. No distortion of lower symmetry was looked for, except any that an order of spins or orbitals brings, so the crystal may be unstable against one.", "The values with spin–orbit coupling rest on a further run, with no atom moved. All the others leave it out. In our tests on four compounds of Pb, formation energies lay 0.12 eV per atom below measured enthalpies on average without the coupling, and 0.03 below with it.", "The hull is built from a list of measured and predicted phases of these elements, in the same method. Most of those were relaxed by a learned potential and then loosely by DFT, which in a few left the potential's cell as it was.", "Without spin–orbit coupling, which lowers free atoms of Tl, Pb, Bi and Po, the cohesive energy is too high.", "A label such as Sb1 counts that element's sites, in the structure's order.", "The formation energy is relative to rhombohedral Bi, rhombohedral Sb and trigonal Te.", "Our list of phases has no other structure of this formula, so none was compared."], "caution": "Some of these results are doubtful; see the notes after them.", "values": {"formation_energy_eV_per_atom": -0.137, "energy_above_hull_meV_per_atom": 6, "cohesive_energy_eV_per_atom": 2.77, "band_gap_eV": 0.0, "states_at_fermi_level_per_eV_per_atom": 0.03, "unenhanced_sommerfeld_coefficient_mJ_per_K2_per_mol_of_atoms": 0.06, "density_g_per_cm3": 6.9, "volume_Å3_per_atom": 32.92, "magnetic_order": "none", "formation_energy_with_spin_orbit_eV_per_atom": -0.109, "band_gap_with_spin_orbit_eV": 0.0, "states_at_fermi_level_with_spin_orbit_per_eV_per_atom": null, "dimensions_of_bonding": 2, "is_polar": false, "nearest_neighbours_Å": {"Sb–Sb": 2.92, "Sb–Te": 3.01, "Bi–Te": 3.05}, "neighbours": {"Bi": "6 Te (3 at 3.05 and 3 at 3.25 Å) [BiTe₆ octahedron, angles 84 to 93°]", "Sb1": "6 Sb (3 at 2.92 and 3 at 3.41 Å) [octahedron, uneven bonds, angles 79 to 96°]", "Sb2": "6 Te (3 at 3.01 and 3 at 3.17 Å) [SbTe₆ octahedron]", "Sb3": "3 Sb at 2.92 Å and 3 Te at 3.57 Å", "Te1": "6 Sb (3 at 3.01 and 3 at 3.57 Å)", "Te2": "3 Bi at 3.05 Å", "Te3": "3 Sb at 3.17 Å and 3 Bi at 3.25 Å"}, "lowest_mixture_of_other_formulas": [{"formula": "BiSb3Te6", "space_group": "Cm", "share_of_atoms": 0.476, "formation_energy_eV_per_atom": -0.167, "structure_is_from": "the Materials Project"}, {"formula": "Sb", "share_of_atoms": 0.286}, {"formula": "Bi2Te3", "space_group": "R-3m", "share_of_atoms": 0.238, "formation_energy_eV_per_atom": -0.268, "structure_is_from": "the Materials Project"}], "energy_above_that_mixture_meV_per_atom": 6}, "structure": {"cell": {"a": 4.338, "c": 84.821}, "sites": [["Bi", "6c", 0, 0, 0.0381], ["Sb", "6c", 0, 0, 0.1803], ["Sb", "6c", 0, 0, 0.2478], ["Sb", "6c", 0, 0, 0.4686], ["Te", "6c", 0, 0, 0.1052], ["Te", "6c", 0, 0, 0.3157], ["Te", "6c", 0, 0, 0.3959]], "relaxed_in": "r²SCAN+rVV10", "before_relaxation": {"source": "a calculated one, made by putting other elements into a structure from the Materials Project or the Crystallography Open Database and relaxing it with the learned potential PET-OMat", "space_group": "R-3m", "cell": {"a": 4.413, "c": 85.877}, "sites": [["Bi", "6c", 0, 0, 0.0384], ["Sb", "6c", 0, 0, 0.1807], ["Sb", "6c", 0, 0, 0.2484], ["Sb", "6c", 0, 0, 0.4688], ["Te", "6c", 0, 0, 0.1044], ["Te", "6c", 0, 0, 0.3151], ["Te", "6c", 0, 0, 0.396]]}}, "notes_on_the_results": {"notes": ["The states at the Fermi level are averaged over about 0.1 eV. Its bands overlap so little that this average may be what gives it most of them, so they and the Sommerfeld coefficient are only rough.", "Through its 6 Te, Bi shares edges with 6 Bi and 3 Sb, and corners with 3 Sb. Through its 6 Te, Sb2 shares edges with 3 Bi and 9 Sb, and corners with 3 Bi and 3 Sb (Sb–Te–Sb 168°). Through its 3 Te, Sb3 shares edges with 3 Sb, and corners with 9 Sb (Sb–Te–Sb 75 to 168°).", "The strongest bonds, judged by their lengths, form layers, and the shortest contact between those is Sb–Sb at 3.41 Å.", "No moments survive from a start with parallel spins.", "Any gap is under 0.05 eV, as the valence and conduction bands touch or nearly do.", "With spin–orbit coupling it has no gap, as the valence and conduction bands overlap by at least 0.16 eV. Without it there is none, as they touch.", "Its bands, in r²SCAN+rVV10, touch or overlap only slightly, and that functional can close a real gap.", "No value is given for the states at the Fermi level with spin–orbit coupling, since the states vary too steeply with energy there for an average to describe them."]}, "run_times": {"relaxation_and_ground_state": ["The learned potential PET-MAD, first guess at the structure, which DFT may not use (14 atoms): 11 s on 4 vCPUs (Intel Xeon).", "r²SCAN+rVV10 single point, 2 runs (14 atoms, 49 k-points, spin-polarised): 17 s and 24 s (light settings) on 4 vCPUs (Intel Xeon).", "r²SCAN+rVV10 single point (14 atoms, 49 k-points, light settings): 4 s on 16 vCPUs (AMD EPYC).", "r²SCAN+rVV10 relaxation (14 atoms, 100 k-points, 8 steps): 5 s on one H100 GPU.", "r²SCAN+rVV10 relaxation (14 atoms, 100 k-points, 2 steps): 11 s on 4 vCPUs (AMD EPYC 9R45).", "r²SCAN+rVV10 single point with band energies, 4 runs (14 atoms, 49 k-points): from 15 s (bands at 19 k-points) to 74 s (bands at 27 k-points) on 4 vCPUs, summing to 2.3 min.", "r²SCAN+rVV10 single point with band energies (14 atoms, 49 k-points, bands at 180 k-points): 21 s on 16 vCPUs (AMD EPYC).", "r²SCAN+rVV10 single point with density of states (14 atoms, 49 k-points, 392-point k-mesh for the density of states): 58 s on 4 vCPUs (Intel Xeon 6975P-C).", "r²SCAN+rVV10+SOC single point with density of states (14 atoms, 49 k-points, 392-point k-mesh for the density of states): 51 s on 16 vCPUs (Intel Xeon).", "r²SCAN+rVV10+SOC single point with band energies (14 atoms, 49 k-points, bands at 11 k-points): 3 s on one H100 GPU.", "Together these used 38 vCPU-minutes and 8 s of an H100."]}}